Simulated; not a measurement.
{"formula": "DyFeO3", "space_group": "Pnma", "property": "orbital make-up of the electronic states", "method": {"name": "r²SCAN+U (U = 2.5 eV on Fe), with Löwdin's projections of the states", "program": "our DFT code", "known_error": "In our tests on eleven compounds of Cr to Ni, VASP's U, which acts on other orbitals than our DFT code's, gave the d states 1 to 9 points more of the valence edge, in one made the lowest empty state another band's, and moved the d states' centre up by up to 0.4 eV and the anion's p down by up to 0.6 in the five where those were compared, while another choice of orbitals often changes a share by 10 to 60% of itself."}, "notes": ["Our DFT code projects the states on free atoms' orbitals, made orthogonal by Löwdin's method, and our own script averages over energy, so counts and shares are approximate.", "A shell's centre is the mean energy of the middle 80% of its filled states, over all its element's atoms, and its marks are the means around their 10% and 90% points. Its count includes its share of the bonds, so a formally empty shell has one too.", "What a shell has below the lowest energy that is counted, as in the 2s bands of N, O and F, is left out, so its count can be short.", "Energies are from the valence-band top, and states are counted down to −12 eV. A shell may have gaps between its marks, so its centre is a mean and needn't be a level. Weight in a distant band can pull a mark far out, and the centre too.", "The U lowers the filled states of the shell that it acts on and raises the empty ones, so these figures depend on its size.", "The shares of the highest filled and the lowest empty state are means over any states that are degenerate with them. Those within 0.3 eV can differ, since a flatter band nearby can outweigh that state.", "The rest of the states lies in shells that aren't named, such as most elements' outer s, or in no orbital, as between the atoms. Most metals' empty p shells aren't projected on, so their neighbours' counts and shares take in part of that weight.", "The d shell of Dy is wide enough to take in part of the neighbours' states, so its weight in the filled states can be too high.", "The remaining notes are on the crystal's structure and ground state.", "Dy is calculated as trivalent, with its 4f electrons held in the core, so their moment and levels are left out. Its PAW file is pslibrary's, regenerated with an added f projector that was set by agreement with VASP.", "In our tests on oxides, the gap in r²SCAN with a U missed measured ones by 0.5 eV on average, and was about as often too wide as too narrow.", "r²SCAN+U can choose the wrong magnetic order, or give one to a crystal that really has none."], "structure": {"cell": {"a": 5.599, "b": 7.617, "c": 5.272}, "sites": [["Dy", "4c", 0.0696, 0.25, 0.4803], ["Fe", "4a", 0, 0, 0], ["O", "4c", 0.4597, 0.25, 0.6132], ["O", "8d", 0.1956, 0.5581, 0.6928]], "relaxed_in": "r²SCAN+U (U = 2.5 eV on Fe)", "starting_structure": "a measured one from the Crystallography Open Database"}, "values": {"filled_shells": {"Dy 5d": {"electrons_per_atom": 1.2, "centre_eV": -3.13, "lower_mark_eV": -5.4, "upper_mark_eV": -1.4}, "Fe 3d": {"electrons_per_atom": 5.7, "centre_eV": -5.44, "lower_mark_eV": -6.5, "upper_mark_eV": -1.5}, "O 2p": {"electrons_per_atom": 5.0, "centre_eV": -2.51, "lower_mark_eV": -5.1, "upper_mark_eV": -0.7}}, "shares_within_0.3_eV_of_the_valence_band_top_percent": {"O 2p": 75, "Fe 3d": 19, "Dy 5d": 2, "the rest": 4}, "shares_within_0.3_eV_of_the_conduction_band_bottom_percent": {"Fe 3d": 88, "O 2p": 8, "Dy 5d": 2, "the rest": 1}, "shares_of_the_highest_filled_state_percent": {"O 2p": 77, "Fe 3d": 18, "Dy 5d": 2, "the rest": 4}, "shares_of_the_lowest_empty_state_percent": {"Fe 3d": 85, "Dy 5d": 7, "O 2p": 6, "the rest": 2}}, "ground_state": {"method": "r²SCAN+U", "program": "our DFT code", "energy_above_hull_meV_per_atom": 0, "magnetic_order_without_4f_moments": "antiferromagnetic"}, "run_times": {"this_property": ["Our DFT code, r²SCAN+U single point with density of states (20 atoms, 100 k-points, 880-point k-mesh for the density of states, spin-polarised): 99 s on 16 vCPUs (AMD EPYC)."]}}